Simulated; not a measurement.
{"series": "The Y vacancy on Al2Y (C15)", "what_changes": "the face", "about": "These values are gathered from the members' own records, and the series may have further members that aren't given here. A pair of members is compared in the methods that have both. The methods disagree on it if two put it in opposite orders, each by more than any stated margin, and it's otherwise too close to tell if one is within that margin. Signs are counted likewise. A percentage is null where the mean size is within the margin. Agreement between methods doesn't show that they're right.", "quantities": [{"quantity": "its migration barrier in the easiest direction, in eV", "methods_and_checks": ["Plane-wave DFT, on the structures of each member's meta-GGA, which began from a learned potential's search. PBEsol and RPBE are single points. A migration barrier is the highest saddle of the lowest route found on which the defect advances without end, over the lowest form that has the same atoms, which needn't lie on that route. The faces are bare and relaxed, and are ideal cuts unless a note says otherwise. A plane's energy here is the mean of an ideal cut's two sides, so a single face of another plane can be lower. This method missed its lab check. The main method differed from 11 measured barriers of a metal's own adatom, on faces of Al, Cu, Ir, Rh and W, by 22% on average (9 too high), and gave no value for 1 more. Our limit for passing is 20%. Vacancies, formation energies and compounds' faces are unchecked."], "members": [{"member": "(100)"}, {"member": "(110)"}, {"member": "(111)"}]}, {"quantity": "its activation energy in the easiest direction, with its effective formation from the bulk at the exact composition, in eV", "methods_and_checks": ["Plane-wave DFT, on the structures of each member's meta-GGA, which began from a learned potential's search. PBEsol and RPBE are single points. A migration barrier is the highest saddle of the lowest route found on which the defect advances without end, over the lowest form that has the same atoms, which needn't lie on that route. The faces are bare and relaxed, and are ideal cuts unless a note says otherwise. A plane's energy here is the mean of an ideal cut's two sides, so a single face of another plane can be lower. This method missed its lab check. The main method differed from 11 measured barriers of a metal's own adatom, on faces of Al, Cu, Ir, Rh and W, by 22% on average (9 too high), and gave no value for 1 more. Our limit for passing is 20%. Vacancies, formation energies and compounds' faces are unchecked."], "members": [{"member": "(110)"}, {"member": "(111)"}]}]}